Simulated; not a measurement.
{"formula": "CrTi2F9", "space_group": "C2", "property": "phonon spectrum", "method": {"name": "harmonic phonons by finite displacements in r²SCAN+U", "program": "Our DFT code for the forces and phonopy 4.13 for the interpolation, with our own scripts for the force constants and sums", "known_error": "In our tests of r²SCAN, 11 of 136 crystals with a measured structure had an imaginary mode, and in 7 crystals whose lowest mode was at 20i to 73i cm⁻¹, VASP's lay within 9 cm⁻¹ of it."}, "notes": ["The force constants are from frozen waves at 6 distinct wavevectors, on a superlattice that is at least 11 Å across.", "The LO–TO splitting is from Born charges and ε∞ found by perturbation theory in our DFT code with PBEsol+U, on the crystal as relaxed in PBEsol+U, with a U of 2.8 eV on Cr and 4 eV on Ti, so the longitudinal modes and the highest frequency are less sure than the rest.", "The optical frequencies at Γ are without the shift of the longitudinal modes.", "The zone's boundary is listed only where a wave doubles the cell.", "The forces are those of its calculated ferrimagnetic order at 0 K.", "The dispersion's lines are in the reciprocal axes of the conventional cell, and run from Γ up to the wave that doubles the primitive cell. A point with * is interpolated, which is least sure for the lowest branches, and can make a real mode imaginary. At ζ = 0 the longitudinal modes have their shift for that direction.", "A negative frequency is an imaginary one.", "Wavevectors q are in the reciprocal axes of the conventional cell.", "The remaining notes are on the crystal's structure and ground state.", "In our tests on five chlorides and bromides, the gap in r²SCAN with a U was up to 1.5 eV too narrow. We have tested no fluoride, whose gap may be several eV too narrow.", "r²SCAN+U can choose the wrong magnetic order, or give one to a crystal that really has none.", "With a U, an order of the d orbitals can distort a crystal far more than it really does."], "caution": "Some of these results are doubtful; see the notes after them.", "structure": {"cell": {"a": 9.56, "b": 5.506, "c": 6.759, "beta": 90.37}, "sites": [["Cr", "2a", 0, 0, 0], ["Ti", "4c", 0.1666, 0.5024, 0.3289], ["F", "2b", 0, 0.5088, 0.5], ["F", "4c", 0.0829, 0.2409, 0.1624], ["F", "4c", 0.0842, 0.7491, 0.1613], ["F", "4c", 0.1611, 0.997, 0.8375], ["F", "4c", 0.2499, 0.2683, 0.502]], "relaxed_in": "r²SCAN+U (U = 1 eV on Cr and 1.4 eV on Ti)", "starting_structure": "a calculated one, made by putting other elements into a structure from the Materials Project or the Crystallography Open Database and relaxing it with the learned potential PET-OMat"}, "values": {"has_imaginary_modes": true, "most_imaginary_frequency_cm-1": -51, "most_imaginary_at": "q = (0, 0, 1/2)", "highest_frequency_cm-1": 705, "optical_frequencies_at_gamma_cm-1": [62, 68, 71, 87, 90, 91, 174, 176, 185, 190, 194, 215, 232, 232, 237, 241, 242, 254, 340, 341, 351, 355, 366, 368, 511, 518, 520, 525, 534, 544, 550, 666, 683], "highest_longitudinal_frequency_at_gamma_cm-1": 705, "frequencies_at_zone_boundary_cm-1": {"q = (0, 0, 1/2)": [-51, -51, -43, 111, 111, 112, 112, 134, 139, 150, 167, 178, 179, 185, 190, 229, 230, 241, 255, 259, 276, 280, 304, 309, 396, 400, 401, 509, 518, 527, 529, 540, 546, 659, 690, 697], "q = (1/2, 1/2, 0)": [-50, 102, 113, 114, 121, 123, 143, 146, 149, 157, 162, 167, 186, 188, 193, 204, 208, 213, 228, 245, 266, 270, 281, 371, 387, 414, 417, 513, 520, 521, 530, 544, 545, 640, 671, 682], "q = (1, 0, 0)": [-43, 101, 102, 116, 117, 121, 144, 146, 150, 154, 165, 169, 185, 187, 193, 194, 209, 213, 240, 248, 260, 267, 282, 373, 382, 415, 417, 506, 524, 528, 531, 534, 548, 650, 667, 675], "q = (1/2, 1/2, 1/2)": [66, 75, 86, 93, 105, 116, 120, 136, 148, 167, 179, 185, 189, 192, 198, 203, 214, 223, 230, 233, 239, 261, 350, 359, 369, 377, 444, 515, 521, 525, 532, 537, 548, 626, 663, 677], "q = (1, 0, 1/2)": [68, 78, 83, 92, 103, 106, 116, 135, 146, 146, 184, 185, 192, 194, 200, 210, 215, 220, 224, 235, 246, 259, 350, 360, 373, 377, 445, 512, 519, 522, 532, 537, 548, 615, 672, 681]}, "dispersion_cm-1": {"(ζ, 0, 0)": {"ζ = 0": [0, 0, 0, 63, 68, 71, 87, 90, 91, 175, 176, 185, 190, 194, 215, 232, 232, 237, 241, 247, 282, 341, 341, 351, 355, 366, 368, 511, 520, 525, 529, 544, 546, 666, 683, 702], "ζ = 1/2*": [19, 66, 74, 80, 84, 111, 115, 117, 122, 168, 174, 183, 190, 192, 201, 223, 225, 233, 240, 244, 251, 296, 303, 312, 396, 400, 422, 508, 522, 525, 532, 538, 546, 656, 672, 692], "ζ = 1": [-43, 101, 102, 116, 117, 121, 144, 146, 150, 154, 165, 169, 185, 187, 193, 194, 209, 213, 240, 248, 260, 267, 282, 373, 382, 415, 417, 506, 524, 528, 531, 534, 548, 650, 667, 675]}, "(0, ζ, 0)": {"ζ = 0": [0, 0, 0, 62, 68, 71, 88, 90, 92, 174, 176, 185, 190, 194, 215, 232, 232, 237, 242, 254, 278, 340, 342, 351, 355, 368, 369, 514, 519, 520, 534, 542, 550, 666, 683, 704], "ζ = 1/2*": [55, 57, 77, 108, 117, 118, 143, 152, 160, 168, 168, 176, 185, 190, 196, 199, 209, 214, 218, 227, 237, 313, 340, 359, 360, 407, 409, 513, 520, 522, 533, 540, 547, 651, 658, 687], "ζ = 1": [-43, 101, 102, 116, 117, 121, 144, 146, 150, 154, 165, 169, 185, 187, 193, 194, 209, 213, 240, 248, 260, 267, 282, 373, 382, 415, 417, 506, 524, 528, 531, 534, 548, 650, 667, 675]}, "(0, 0, ζ)": {"ζ = 0": [0, 0, 0, 62, 68, 71, 87, 90, 91, 175, 176, 185, 190, 194, 215, 232, 232, 237, 241, 249, 281, 341, 341, 351, 355, 366, 369, 511, 519, 525, 529, 544, 550, 666, 683, 703], "ζ = 1/4*": [-20, -12, 19, 66, 66, 79, 112, 113, 117, 173, 176, 180, 184, 189, 203, 230, 231, 239, 246, 252, 287, 304, 307, 334, 383, 387, 391, 510, 518, 526, 529, 542, 548, 662, 686, 700], "ζ = 1/2": [-51, -51, -43, 111, 111, 112, 112, 134, 139, 150, 167, 178, 179, 185, 190, 229, 230, 241, 255, 259, 276, 280, 304, 309, 396, 400, 401, 509, 518, 527, 529, 540, 546, 659, 690, 697]}}, "density_of_states": {"bin_width_cm-1": 40, "percent_of_modes": [1, 4, 11, 8, 15, 14, 5, 4, 4, 4, 5, 0, 4, 13, 0, 0, 6, 2], "percent_imaginary": 1.1}, "mean_frequency_cm-1": null, "zero_point_energy_meV_per_atom": null, "vibrational_entropy_J_per_K_mol_atoms": null, "isochoric_heat_capacity_J_per_K_mol_atoms": null}, "ground_state": {"method": "r²SCAN+U", "program": "our DFT code", "energy_above_hull_meV_per_atom": 13, "magnetic_order": "ferrimagnetic"}, "notes_on_the_results": {"notes": ["There are imaginary modes at 3 of the 6 wavevectors that were calculated. The lowest calculated mode is 51i cm⁻¹ at q = (0, 0, 1/2). It has 100% of its kinetic energy on F. F moves furthest. So the crystal would distort at 0 K, unless zero-point motion prevents it. Heat can make such a structure stable, which harmonic phonons can't show.", "The sums over the modes don't count as values, since they need every mode to be real. With every imaginary mode, which is 1.1% of all, taken as a real one of the same size, the sums over the zone give a mean frequency of 297 cm⁻¹, a zero-point energy of 55.2 meV per atom, and at 298 K an entropy of 24.2 and a heat capacity of 20.4 J/(K·mol of atoms). The lowest gap in the spectrum runs from 445 to 506 cm⁻¹.", "Its d or f orbitals are ordered, and how its modes split depends on which of their states the search found.", "The remaining notes are on the crystal's structure and ground state.", "The crystal's relaxation began in space group P-3m1 with 12 atoms in the primitive cell, and didn't keep that symmetry."]}, "run_times": {"this_property": ["Our DFT code, r²SCAN+U single point, 166 runs (spin-polarised): from 18 s (12 atoms, 144 k-points) to 1.7 min (24 atoms, 72 k-points) on 16 vCPUs, summing to 3.0 h.", "Our DFT code, PBEsol+U single point, 4 runs (12 atoms, spin-polarised): from 9 s (36 k-points, light settings) to 20 s (48 k-points) on 4 vCPUs (AMD EPYC), summing to 57 s.", "Our DFT code, PBEsol+U search for the lowest filling of the orbitals, 2 runs (12 atoms, 18 k-points, spin-polarised, light settings): 9 to 37 s each on 4 vCPUs (AMD EPYC).", "Our DFT code, PBEsol+U relaxation (12 atoms, 48 k-points, spin-polarised, 9 steps): 43 s on 4 vCPUs (AMD EPYC).", "Our DFT code, PBEsol+U relaxation (12 atoms, 240 k-points, spin-polarised, 2 steps): 18 s on 16 vCPUs (AMD EPYC).", "Our DFT code, PBEsol+U single point with band energies, 2 runs (12 atoms, 240 k-points, spin-polarised): 16 s (bands at 17 k-points) and 20 s (bands at 87 k-points) on 16 vCPUs (AMD EPYC).", "Our DFT code, PBEsol+U DFPT permittivity and Born charges with their ground state (12 atoms, 90 k-points, spin-polarised): 2.5 min on 16 vCPUs (AMD EPYC).", "phonopy, phonon spectrum and thermal properties from given force constants (12 atoms): 6 s on 4 vCPUs (AMD EPYC).", "phonopy, phonon density of states from given force constants (12 atoms): 4 s on 4 vCPUs (AMD EPYC).", "phonopy, phonon dispersion from given force constants (12 atoms): 2 s on 4 vCPUs (AMD EPYC).", "Together these used 49 vCPU-hours."]}}